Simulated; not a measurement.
{"formula": "EuMg2Sb2", "space_group": "P-3m1", "property": "relaxed structure and ground state", "method": {"name": "r²SCAN0", "program": "our DFT code", "in_general": "The crystal is relaxed with density functional theory in our DFT code, a plane-wave PAW code, using r²SCAN0, a hybrid of r²SCAN with a quarter of exact exchange, with spin. DFT starts from a learned potential's guess (PET-MAD or PET-OMat) where that lies near the starting structure, and from the starting structure too where the guess goes far. A few collinear magnetic orders are tried wherever a moment survives, and the relaxation keeps the starting symmetry unless such an order lowers it. All this is at 0 K, for perfectly ordered crystals, without zero-point energy, spin–orbit coupling, a Hubbard U or long-range dispersion forces. Here r²SCAN relaxes each crystal first and searches its magnetic orders. r²SCAN0 then relaxes it again on a coarser k-mesh, and its energy is corrected to the usual mesh by the change that r²SCAN shows between the two. In HSE06, where we tested it, that leaves an error of about 2 meV per atom in an insulator, and up to 20 in a metal. Where both functionals give a crystal no moments and a gap of over 0.15 eV, and r²SCAN shows that the coarser mesh displaces its structure, that is corrected in the same way.", "caveats": ["With divalent europium a hybrid's gap can depend on the code. In HSE06, on the same structures of 18 such crystals, VASP's gap was 6 to about 75% narrower than that of our DFT code, with a median of 13%. The difference was mostly about 0.2 eV, so it matters most in narrow gaps. Our DFT code is probably nearer to HSE06's own result, since its all-electron and PAW gaps agreed within 3% in three such crystals, though no independent code has confirmed that."]}, "notes": ["Eu's 4f electrons are in the valence. Functionals often place such levels poorly, and we haven't tested r²SCAN0 on them."], "values": {"volume_Å3_per_atom": 29.71, "density_g_per_cm3": 4.96, "formation_energy_eV_per_atom": -1.021, "band_gap_eV": 2.02, "least_direct_gap_eV": 2.79, "magnetic_order": "antiferromagnetic", "net_spin_moment_μB_per_formula_unit": 0.0, "largest_atomic_spin_moment_μB": 6.99}, "structure": {"cell": {"a": 4.696, "c": 7.781}, "sites": [["Eu", "1a", 0, 0, 0], ["Mg", "2d", "1/3", "2/3", 0.3715], ["Sb", "2d", "1/3", "2/3", 0.7438]], "relaxed_in": "r²SCAN0", "starting_structure": "a measured one from the Crystallography Open Database", "before_relaxation": {"space_group": "P-3m1", "cell": {"a": 4.695, "c": 7.724}, "sites": [["Eu", "1a", 0, 0, 0], ["Mg", "2d", "1/3", "2/3", 0.3692], ["Sb", "2d", "1/3", "2/3", 0.7471]]}}, "measured": ["Measured at an unlisted temperature: a = 4.695 Å and c = 7.724 Å (Zeitschrift für Naturforschung B 57, 1270, 2002; COD 7222675). The relaxed volume is 0.8% larger. In the measured cell, the relaxed fractional coordinates put every atom within 0.03 Å of its measured place."], "notes_on_the_results": {"notes": ["Relaxed EuMg₂Sb₂: space group P-3m1, 5 atoms in the primitive cell, 29.71 Å³ per atom, 4.96 g/cm³", "Neighbours: Eu has 6 Sb at 3.37 Å and 6 Mg at 3.96 Å. Mg has 4 Sb (3 at 2.86 and 1 at 2.90 Å), 3 Mg at 3.37 Å and 3 Eu at 3.96 Å. Sb has 4 Mg (3 at 2.86 and 1 at 2.90 Å) and 3 Eu at 3.37 Å.", "Formation energy: −1.021 eV per atom, from distorted bcc Eu (space group Cmme, antiferromagnetic in the lowest state that our search found in r²SCAN0), hcp Mg (space group P6_3/mmc) and rhombohedral Sb (space group R-3m).", "Magnetism: antiferromagnetic, with no net moment. Spins are parallel out to 4.70 Å, and opposed in all of the Eu–Eu pairs at 7.78 Å and in none at 8.13 Å. The spins form alternating (001) layers, 7.8 Å apart. The moments within atomic spheres, whose radii are about 0.4 of each atom's shortest bond and so grow with it, are Eu ±6.99 μB. r²SCAN searched the magnetic orders from four collinear starts, and its best with opposed spins was then relaxed in r²SCAN0, as were parallel spins. In r²SCAN0 it lies 1.3 meV per Eu below them. In r²SCAN itself, the best order with opposed spins lies 0.8 meV per Eu below parallel spins. The parallel state has little or no gap there.", "r²SCAN had relaxed the crystal to 29.52 Å³ per atom.", "Band gap (r²SCAN0): 2.02 eV, indirect. The least direct gap is 2.79 eV. That is in the zone of the magnetic cell, which is twice as large as the crystal's primitive cell and folds its bands. On this structure r²SCAN's gap is 0.22 eV, and its least direct gap is 0.33 eV."]}, "run_times": {"this_calculation": ["Our DFT code, r²SCAN single point, 10 runs (spin-polarised): from 5 s (5 atoms, 75 k-points) to 15 s (5 atoms, 864 k-points) on 4 vCPUs (AMD EPYC), summing to 1.8 min.", "Our DFT code, r²SCAN single point, 3 runs (10 atoms, spin-polarised): from 6 s (144 k-points, light settings) to 48 s (432 k-points) on 16 vCPUs, summing to 64 s.", "Our DFT code, r²SCAN relaxation (5 atoms, 144 k-points, spin-polarised, 5 steps): 11 s on 4 vCPUs (AMD EPYC).", "Our DFT code, r²SCAN relaxation (5 atoms, 288 k-points, spin-polarised, 3 steps): 7 s on 16 vCPUs (AMD EPYC).", "Our DFT code, r²SCAN0 single point, 3 runs (spin-polarised): from 16 s (10 atoms, 36 k-points) to 25 s (5 atoms, 72 k-points) on 16 vCPUs, summing to 60 s.", "Our DFT code, PBEsol+U single point, 2 runs (spin-polarised): 5 s (10 atoms, 9 k-points) and 5 s (5 atoms, 18 k-points) on 4 vCPUs (AMD EPYC).", "Our DFT code, r²SCAN0 single point, 2 runs (spin-polarised): 77 s (5 atoms, 72 k-points) and 81 s (10 atoms, 36 k-points) on 16 vCPUs.", "Our DFT code, r²SCAN0 relaxation, 2 runs (spin-polarised, 4 steps): 69 s (5 atoms, 72 k-points) and 3.7 min (10 atoms, 36 k-points) on 16 vCPUs (Intel Xeon).", "Our DFT code, r²SCAN single point with band energies (10 atoms, 144 k-points, bands at 69 k-points, spin-polarised): 12 s on 16 vCPUs (AMD EPYC).", "Our DFT code, r²SCAN single point with band energies (10 atoms, 144 k-points, bands at 11 k-points, spin-polarised): 12 s on 4 vCPUs (AMD EPYC).", "Together these used 2.8 vCPU-hours."]}}